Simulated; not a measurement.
{"formula": "ScRu6Ga5", "space_group": "Immm", "property": "Mössbauer parameters", "of": {"nucleus": "99Ru"}, "method": {"name": "r²SCAN", "program": "dft", "known_error": "In our tests its isomer shifts missed 11 measured ones by 0.06 mm/s on average, of a range of 1.9."}, "notes": ["The parameters are for atoms at rest. Velocities are for the γ ray of 89.4 keV. The coupling is eQVzz, for the excited level's tabulated quadrupole moment Q of +231 mb (Stone, IAEA, INDC(NDS)-0833, 2021). A site's number counts its element's sites in the structure's order.", "The hyperfine field rests on the calculated magnetic order, leaves out its orbital and dipolar parts, which can be as large, and isn't given as a value. In our tests on two oxides, with parallel spins, it was 0.9 and 2.9 times the measured one.", "The isomer shift is against Ru metal, from the density at the nucleus by a straight line that is fitted to the measured shifts of 11 sites. Four of those are complex ions, which we calculated in salts of our own choice. We haven't compared this nucleus's calculated couplings with measured ones.", "The gradients are those of the magnetic state, whose order, uneven filling of the orbitals or slight distortion can give a site a gradient or an asymmetry that the structure's symmetry forbids."], "caution": "The crystal's structure or ground state is in some doubt; see the notes after the results.", "structure": {"cell": {"a": 4.301, "b": 6.064, "c": 12.837}, "sites": [["Sc", "2a", 0, 0, 0], ["Ru", "4h", 0, 0.2322, 0.5], ["Ru", "8l", 0, 0.2606, 0.1736], ["Ga", "2d", 0.5, 0, 0.5], ["Ga", "4i", 0, 0, 0.3311], ["Ga", "4j", 0.5, 0, 0.1571]], "relaxed_in": "r²SCAN", "starting_structure": "a guess, made by putting other elements into another crystal's structure, and relaxing or resizing it with learned potentials"}, "values": {"sites": {"Ru1": {"isomer_shift_mm_per_s": -0.5, "quadrupole_coupling_mm_per_s": -0.14, "Vzz_1e21_V_per_m2": -1.85, "asymmetry": 0.68, "Vzz_axis": "along b (towards a neighbouring Ru)", "contact_hyperfine_field_T": null}, "Ru2": {"isomer_shift_mm_per_s": -0.54, "quadrupole_coupling_mm_per_s": 0.05, "Vzz_1e21_V_per_m2": 0.68, "asymmetry": 0.19, "Vzz_axis": "along b", "contact_hyperfine_field_T": null}}, "mean_isomer_shift_mm_per_s": -0.53}, "ground_state": {"method": "r²SCAN", "program": "dft", "energy_above_hull_meV_per_atom": 0, "magnetic_order": "ferromagnetic", "kind_of_order_is_decided_in_this_method": false}, "notes_on_the_results": {"notes": ["At Ru1 the calculation gives a contact hyperfine field of −4.6 T, counted as positive along the crystal's net spin moment.", "At Ru2 the calculation gives a contact hyperfine field of −7.0 T, counted as positive along the crystal's net spin moment.", "By Löwdin's projections, Ru1's d orbitals hold 7.53 electrons, and dxy + dx²−y² − (dxz + dyz)/2 − dz² is +0.01, with z along the axis of Vzz; Ru2's d orbitals hold 7.47 electrons, and dxy + dx²−y² − (dxz + dyz)/2 − dz² is 0.00, with z along the axis of Vzz. These counts move charge from anions to cations, so they compare only between sites with like neighbours, and to about 0.03 electron. A positive imbalance makes Vzz more positive, but uneven p orbitals, which aren't counted, often outweigh it.", "The remaining notes are on the crystal's structure and ground state.", "Learned potentials relaxed some other structures of this formula and put them higher, and DFT didn't calculate them, so one may still be lower.", "The magnetic order is undecided, since the lowest states are too close to rank with confidence. DFT often gives a metal weak moments that the real one lacks, so this one's may not be real.", "The ground state leaves out spin–orbit coupling, which is strong on Ru, and can change or remove the moments, and with them the order and any gap."]}, "run_times": {"this_property": ["r²SCAN single point with electric field gradients, 2 runs (12 atoms, spin-polarised): 35 s (540 k-points) and 45 s (1,125 k-points) on 16 vCPUs.", "r²SCAN single point (12 atoms, 540 k-points, spin-polarised): 70 s on 16 vCPUs (Intel Xeon).", "Together these used 40 vCPU-minutes."]}}